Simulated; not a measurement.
{"formula": "CH3EuO7S", "space_group": "P4_3", "property": "Mössbauer parameters", "of": {"nucleus": "151Eu"}, "method": {"name": "r²SCAN+rVV10", "program": "dft", "known_error": "In our tests its isomer shifts missed 26 measured ones by 1.3 mm/s on average, of a range of 14."}, "notes": ["The parameters are for atoms at rest. Velocities are for the γ ray of 21.54 keV. The coupling is eQVzz, for the ground level's tabulated quadrupole moment Q of +903 mb (Stone, IAEA, INDC(NDS)-0833, 2021).", "The isomer shift is against EuF₃, from the density at the nucleus by a straight line that is fitted to the measured shifts of 26 sites. It spreads the shifts of Eu(II) about half as widely again as they are measured. For Eu(III) it has held only in oxides and a fluoride. Beside Cl and Br, r²SCAN left that ion partly divalent, and its shift 4 mm/s too low. We haven't compared this nucleus's calculated couplings with measured ones.", "Spin–orbit coupling is left out, which can move the gradients at and beside Eu. In our tests it moved some heavy elements' by next to nothing, and Bi's in Bi₂Se₃ by over half.", "The gradients are those of the magnetic state, whose order, uneven filling of the orbitals or slight distortion can give a site a gradient or an asymmetry that the structure's symmetry forbids.", "The remaining notes are on the crystal's structure and ground state.", "r²SCAN puts Eu's filled 4f levels too high, which narrows the gap of a compound of divalent Eu or closes it, and its volume can be 5% too small. It also binds trivalent Eu too weakly, by about 0.6 eV for each Eu atom beyond its usual error, in our test against measurement.", "Beside the open 4f shell of trivalent Ce, Eu or Yb, the gap in r²SCAN+rVV10 usually opens at the 4f levels, and was 4 to 8 times too narrow in our tests on five oxides.", "r²SCAN+rVV10 can choose the wrong magnetic order, or give one to a crystal that really has none."], "caution": "The crystal's structure or ground state is in some doubt; see the notes after the results.", "values": {"sites": {"Eu": {"isomer_shift_mm_per_s": 0.4, "quadrupole_coupling_mm_per_s": null}}}, "structure": {"cell": {"a": 6.905, "c": 11.47}, "sites": [["Eu", "4a", 0.1214, 0.3785, 0], ["H", "4a", 0.0463, 0.8725, 0.9568], ["H", "4a", 0.179, 0.6074, 0.7776], ["H", "4a", 0.3881, 0.5523, 0.8202], ["C", "4a", 0.1303, 0.8758, 0.0379], ["S", "4a", 0.2249, 0.386, 0.3114], ["O", "4a", 0.0371, 0.8221, 0.332], ["O", "4a", 0.096, 0.3852, 0.2095], ["O", "4a", 0.1101, 0.4222, 0.4172], ["O", "4a", 0.1741, 0.7183, 0.0865], ["O", "4a", 0.1986, 0.6799, 0.5769], ["O", "4a", 0.2572, 0.5832, 0.8466], ["O", "4a", 0.3746, 0.5404, 0.2982]], "relaxed_in": "r²SCAN+rVV10", "starting_structure": "a measured one from the Crystallography Open Database"}, "ground_state": {"method": "r²SCAN+rVV10", "program": "dft", "energy_above_hull_meV_per_atom": 43, "magnetic_order": "ferromagnetic"}, "notes_on_the_results": {"notes": ["At Eu the calculation gives a quadrupole coupling eQVzz of +12.35 mm/s, from Vzz = +9.82 towards a neighbouring O and η = 0.34, with Vzz in 10²¹ V/m².", "No quadrupole coupling is given as a value, since the f shell isn't half full, and this calculation can't be relied on for which of its orbitals are filled.", "No hyperfine field is given, since in our tests at Eu and Gd its contact part was 3 to 8 times the whole measured field.", "The remaining notes are on the crystal's structure and ground state.", "Its Eu has a moment of about 6 μB, which marks it as trivalent, or nearly so. The real trivalent ion has no moment in its ground state, since its orbital moment, which is left out here, cancels its spin. r²SCAN+rVV10 also puts its one empty majority-spin 4f level at or just above the Fermi level, which closes any real gap or makes it far too narrow."]}, "run_times": {"this_property": ["r²SCAN+rVV10 single point with electric field gradients (52 atoms, 96 k-points, spin-polarised): 3.0 min on 16 vCPUs (AMD EPYC)."]}}